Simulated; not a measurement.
{"formula": "Mg2MnTa2O8", "space_group": "C2/c", "property": "band gap and magnetic moments under pressure", "method": {"name": "r²SCAN+U (U = 1.7 eV on Mn), from cells of slightly less and more volume with the shape and atoms relaxed, at 0 K", "program": "dft", "known_error": "In our tests of r²SCAN on nine mostly stiff crystals without moments, the gap's dE/d ln V was on average 1.0 eV from the measured one and its dE/dP 7 meV per GPa, though a soft crystal's error per GPa can be many times that, and those tests say nothing of a magnet's slopes."}, "notes": ["The slopes leave out spin–orbit coupling, which can change them.", "The remaining notes are on the crystal's structure and ground state.", "In our tests on oxides of divalent Mn or Ni, the gap in r²SCAN with a U was mostly too narrow, by up to 1.8 eV.", "r²SCAN+U can choose the wrong magnetic order, or give one to a crystal that really has none."], "structure": {"cell": {"a": 19.24, "b": 5.971, "c": 5.169, "beta": 90.33}, "sites": [["Mg", "8f", 0.2284, 0.1414, 0.2458], ["Mn", "4e", 0, 0.1592, 0.25], ["Ta", "8f", 0.1181, 0.3342, 0.7415], ["O", "8f", 0.0611, 0.126, 0.5934], ["O", "8f", 0.0734, 0.394, 0.0726], ["O", "8f", 0.1876, 0.3954, 0.4541], ["O", "8f", 0.1921, 0.1462, 0.8816]], "relaxed_in": "r²SCAN+U (U = 1.7 eV on Mn)", "starting_structure": "a calculated one from the Materials Project"}, "values": {"gap_slope_with_pressure_meV_per_GPa": -43.3, "gap_slope_with_log_volume_eV": 6.26, "least_direct_gap_slope_with_log_volume_eV": 6.26, "log_moment_slope_with_log_volume": 0.11, "hydrostatic_bulk_modulus_GPa": 145}, "ground_state": {"method": "r²SCAN+U", "program": "dft", "energy_above_hull_meV_per_atom": 9, "band_gap_eV": 3.44, "band_gap_with_spin_orbit_eV": 3.41, "magnetic_order": "antiferromagnetic"}, "notes_on_the_results": {"notes": ["With 2% less and more volume (steps of 0.02 in ln V), and the shape and atoms relaxed, in the same magnetic order, the pressure changes by +3.02 and −2.76 GPa, which is a bulk modulus of 145 GPa. Each 1% of volume changes a by 0.38%, b by 0.33% and c by 0.29%, and the angles too.", "The r²SCAN+U gap changes by −125 meV when squeezed and by +125 meV when stretched, so dE/d ln V is 6.26 eV and dE/dP is −43.3 meV per GPa.", "The least direct gap changes by −125 meV when squeezed and by +125 meV when stretched, so its dE/d ln V is 6.26 eV and its dE/dP is −43.3 meV per GPa.", "The integral of the spin density's size, which is 0.38 μB per atom, changes by −0.22% when squeezed and by +0.21% when stretched, so d ln m/d ln V is 0.11."]}, "run_times": {"this_property": ["r²SCAN+U relaxation in a fixed cell, 7 runs (26 atoms, 128 k-points, spin-polarised): from 72 s (4 steps) to 2.1 min (6 steps) on 16 vCPUs (AMD EPYC), summing to 12 min.", "r²SCAN+U single point with band energies, 3 runs (26 atoms, 128 k-points, bands at 32 k-points, spin-polarised): 36 to 43 s each on 16 vCPUs (AMD EPYC), summing to 1.9 min.", "Together these used 3.6 vCPU-hours."]}}